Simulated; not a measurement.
{"formula": "Rb2Li2SiO4", "space_group": "P-1", "property": "elastic stiffness", "method": {"name": "r²SCAN, from the stresses under strains of about 1% with the atoms relaxed, at 0 K", "program": "dft", "known_error": "In our tests of r²SCAN on semiconductors and insulators without moments, the bulk modulus was typically 6% from the measured one (167 crystals), and the shear modulus 4%, mostly too high (57)."}, "notes": ["The constants are the independent ones, in Voigt's notation, with x along a and y in the plane of a and b.", "The first three moduli are a polycrystal's, as Hill's means of Reuss's and Voigt's bounds, and they give the sound speeds and the Debye temperature. The hydrostatic bulk modulus is a single crystal's, in the limit of zero pressure. The minimum conductivity is Cahill's estimate of what vibrations alone would carry in the same solid fully disordered, at high temperature, and isn't the crystal's.", "An elastically stable crystal can still have unstable vibrations.", "The remaining notes are on the crystal's structure and ground state.", "The gap in r²SCAN is typically 20 to 30% too narrow, by our tests."], "structure": {"cell": {"a": 5.458, "b": 5.634, "c": 8.672, "alpha": 83.65, "beta": 74.92, "gamma": 85.94}, "sites": [["Rb", "2i", 0.025, 0.1521, 0.2651], ["Rb", "2i", 0.2911, 0.7256, 0.0205], ["Li", "2i", 0.1971, 0.593, 0.4197], ["Li", "2i", 0.4287, 0.1857, 0.4387], ["Si", "2i", 0.3535, 0.3137, 0.72], ["O", "2i", 0.1398, 0.3581, 0.6128], ["O", "2i", 0.2298, 0.2057, 0.9023], ["O", "2i", 0.4196, 0.8663, 0.3807], ["O", "2i", 0.4994, 0.5598, 0.7191]], "relaxed_in": "r²SCAN", "starting_structure": "a calculated one from the Materials Project"}, "values": {"bulk_modulus_GPa": 51.7, "shear_modulus_GPa": 26.1, "young_modulus_GPa": 67.1, "poisson_ratio": 0.28, "elastically_stable": true, "elastic_constants_GPa": {"C11": 121, "C12": 19.8, "C13": 37.7, "C22": 106, "C23": 37.5, "C33": 61.7, "C44": 31.3, "C55": 28.7, "C66": 20.7, "C14": -2.9, "C15": 6.0, "C16": -3.6, "C24": -2.9, "C25": -0.8, "C26": -2.5, "C34": 3.0, "C35": 6.0, "C36": -0.2, "C45": -2.7, "C46": -0.6, "C56": -8.5}, "density_g_per_cm3": 3.6, "hydrostatic_bulk_modulus_GPa": 50.1, "bulk_modulus_bounds_GPa": [50.1, 53.2], "shear_modulus_bounds_GPa": [23.2, 29.1], "universal_anisotropy_index": 1.3, "bulk_over_shear_modulus": 1.98, "young_moduli_along_x_y_z_GPa": [96.4, 81.1, 38.3], "linear_compressibilities_along_x_y_z_per_TPa": [4.17, 4.65, 11.2], "longitudinal_sound_speed_km_per_s": 4.9, "transverse_sound_speed_km_per_s": 2.7, "mean_sound_speed_km_per_s": 3.0, "debye_temperature_K": 369, "minimum_lattice_thermal_conductivity_W_per_m_K": 0.98}, "ground_state": {"method": "r²SCAN", "program": "dft", "energy_above_hull_meV_per_atom": 0, "magnetic_order": "none"}, "run_times": {"this_property": ["r²SCAN relaxation in a fixed cell for the elastic constants, 9 runs (18 atoms, 84 k-points): from 9 s (4 steps) to 21 s (5 steps) on 16 vCPUs, summing to 2.3 min.", "r²SCAN relaxation in a fixed cell for the elastic constants, 4 runs (18 atoms, 84 k-points): from 3 s (5 steps) to 4 s (6 steps) on one H100 GPU, summing to 15 s.", "Together these used 37 vCPU-minutes and 15 s of an H100."]}}